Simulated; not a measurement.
{"formula": "MnGeF4", "space_group": "Pmn2_1", "property": "magnetic ground state among collinear orders", "method": {"name": "r²SCAN+U (U = 1.7 eV on Mn)", "program": "dft", "known_error": "On oxides and halides with a U in our tests, it told rightly whether a magnet has a net moment or is an antiferromagnet in 158 of 184, missed measured ordered moments by 0.3 μB on average, and gave an order to 10 of 11 that really have none. Its competing phases and elements may have used one too. Put on one zero, their energies agreed within 0.13 meV per atom in nine of ten, but about one magnetic run in fifty ended in another state."}, "notes": ["The moments are spins alone, and a site's is that within a sphere whose radius is about 0.4 of its atom's shortest bond.", "In our tests on five chlorides and bromides, the gap in r²SCAN with a U was up to 1.5 eV too narrow. We have tested no fluoride, whose gap may be several eV too narrow."], "caution": "Some of these results are doubtful; see the notes after them.", "values": {"magnetic_order": "antiferromagnetic", "kind_of_order_is_decided_in_this_method": true, "net_moment_μB_per_formula_unit": 0.0, "site_moments_μB": {"Mn": [4.2, -4.2]}, "list_of_orders": [{"order": "the ground state's order (spins opposed in all of the Mn–Mn pairs at 3.90 Å, half at 4.78 Å, all at 6.59 Å and all at 6.92 Å)", "energy_meV_per_magnetic_atom": -5.2}, {"order": "spins opposed in all of the Mn–Mn pairs at 3.90 Å, half at 4.78 Å, all at 6.59 Å and none at 6.92 Å", "energy_meV_per_magnetic_atom": -5.2}, {"order": "spins opposed in all of the Mn–Mn pairs at 3.90 Å, half at 4.78 Å, none at 6.59 Å and all at 6.92 Å", "energy_meV_per_magnetic_atom": -5.0}, {"order": "spins opposed in all of the Mn–Mn pairs at 3.90 Å, all at 4.78 Å, none at 6.59 Å and none at 6.92 Å", "energy_meV_per_magnetic_atom": -4.9}, {"order": "parallel spins", "energy_meV_per_magnetic_atom": 0}]}, "structure": {"cell": {"a": 6.591, "b": 3.902, "c": 6.924}, "sites": [["Mn", "2a", 0, 0.0186, 0], ["Ge", "2a", 0, 0.5593, 0.4868], ["F", "2a", 0, 0.5205, 0.1002], ["F", "2a", 0, 0.7882, 0.7256], ["F", "4b", 0.2031, 0.8641, 0.3994]], "relaxed_in": "r²SCAN+U (U = 1.7 eV on Mn)", "starting_structure": "a calculated one from the Alexandria database"}, "ground_state": {"method": "r²SCAN+U", "program": "dft", "energy_above_hull_meV_per_atom": 107}, "notes_on_the_results": {"notes": ["By their coarse meshes of k-points, the list's energies can be several meV off.", "The crystal's relaxation moved far from the starting structure.", "Spins are opposed in all of the Mn–Mn pairs at 3.90 Å and in half at 4.78 Å. The spins form alternating (111) layers, 3.0 Å apart. The pairs that F bridges at over 140° are Mn–F–Mn at 3.90 Å (141°), all opposed.", "This is the lowest state found from 15 collinear starts. The list's distances and energies, per Mn, are from rougher runs with fewer k-points, on the structure relaxed from parallel spins. With the full k-points, and relaxed only where that promised a gain, this state lies 5.2 meV per Mn below parallel spins. Relaxing this order promised next to no gain, so its structure is the one to which the parallel start relaxed. The list leaves out further states, from −4.9 up."]}}